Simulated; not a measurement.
{"formula": "Ti4Cr4Si7", "space_group": "I4/mmm", "property": "magnetic ground state among collinear orders", "method": {"name": "r²SCAN", "program": "dft", "known_error": "On metals of V to Ni other than oxides and halides in our tests, it told rightly whether a magnet has a net moment or is an antiferromagnet in 82 of 96, made strong magnets' net moments 14% too large on average, and gave moments to 13 of 22 that have no magnetic order. Its competing phases and elements may have used any of our builds. Put on one zero, their energies agreed within 0.13 meV per atom in nine of ten, but about one magnetic run in fifty ended in another state."}, "notes": ["The moments are spins alone, and a site's is that within a sphere whose radius is about 0.4 of its atom's shortest bond.", "r²SCAN puts the magnetic metals Cr, Fe and Co too low in energy beside many of their compounds, so one that has been made can seem unstable, most of all where that element is among its competing phases.", "Plain r²SCAN's moments in the antiferromagnetic metals that we tested were about right where the measured ones are large, but 1 to 2 μB too high where those are about 2 μB or less. Plain r²SCAN also gives moments, small or large, to many metals that have no magnetic order."], "caution": "Some of these results are doubtful; see the notes after them.", "values": {"magnetic_order": "antiferromagnetic", "kind_of_order_is_decided_in_this_method": true, "net_moment_μB_per_formula_unit": 0.0, "site_moments_μB": {"Cr": [1.72, -1.72]}, "list_of_orders": [{"order": "the ground state's order (spins opposed in all of the Cr–Cr pairs at 2.45 Å, none at 3.58 Å, none at 3.91 Å and all at 4.61 Å)", "energy_meV_per_magnetic_atom": -61}, {"order": "spins opposed in all of the Cr–Cr pairs at 2.45 Å, none at 3.58 Å, half at 3.91 Å and half at 4.61 Å (1.3 μB on Cr)", "energy_meV_per_magnetic_atom": -36}, {"order": "spins opposed in all of the Cr–Cr pairs at 2.45 Å, none at 3.58 Å, all at 3.91 Å and none at 4.61 Å (1.2 μB on Cr)", "energy_meV_per_magnetic_atom": -36}, {"order": "spins opposed in all of the Cr–Cr pairs at 2.45 Å, half at 3.58 Å, half at 3.91 Å and half at 4.61 Å (1.0 to 1.5 μB on Cr)", "energy_meV_per_magnetic_atom": -22}, {"order": "parallel spins (0.6 μB on Cr)", "energy_meV_per_magnetic_atom": 0}]}, "structure": {"cell": {"a": 12.949, "c": 4.937}, "sites": [["Ti", "8h", 0.3669, 0.3669, 0], ["Ti", "8i", 0.1892, 0, 0], ["Cr", "16k", 0.1509, 0.6509, 0.25], ["Si", "4e", 0, 0, 0.2502], ["Si", "8h", 0.1982, 0.1982, 0], ["Si", "8i", 0.4081, 0, 0], ["Si", "8j", 0.2185, 0.5, 0]], "relaxed_in": "r²SCAN", "starting_structure": "a guess, made by putting other elements into a known structure and scaling its cell"}, "ground_state": {"method": "r²SCAN", "program": "dft", "energy_above_hull_meV_per_atom": 82}, "notes_on_the_results": {"notes": ["By their coarse meshes of k-points, the list's energies can be several meV off.", "Spins are opposed in all of the Cr–Cr pairs at 2.47 Å. The spins form alternating (001) layers, 2.5 Å apart.", "This is the lowest state found from 37 collinear starts. The list's distances and energies, per Cr, are from rougher runs with fewer k-points, on the structure relaxed from parallel spins. With the two compared states relaxed and with the full k-points, this state lies 83 meV per Cr below parallel spins. The list leaves out further states, from −18.1 up."]}}